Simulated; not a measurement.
{"formula": "RbU(BO3)2", "space_group": "R-3", "property": "band gap", "method": {"name": "HSE06, without phonons or spin–orbit coupling", "program": "dft", "known_error": "We have no test on such magnets, and in our tests on four magnetic dioxides of actinides HSE06 missed the measured gap by 0.3 eV on average."}, "notes": ["Whether the gap is direct is judged in the zone of the magnetic cell, which is twice as large as the crystal's primitive cell and folds its bands.", "Spin–orbit coupling, which is left out, splits a partly filled f shell, and may change this gap markedly.", "The remaining notes are on the crystal's structure and ground state.", "The ground state's moments on uranium are the spins alone, without the orbital moments that spin–orbit coupling brings. The real moments on uranium, and their order, may be quite different, or they may vanish.", "r²SCAN+U can choose the wrong magnetic order, or give one to a crystal that really has none."], "caution": "The crystal's structure or ground state is in some doubt; see the notes after the results.", "values": {"band_gap_eV": 4.03, "gap_type": "direct", "least_direct_gap_eV": 4.03, "band_gap_with_spin_orbit_eV": null, "sizes_of_the_largest_moments_within_atomic_spheres_μB": {"U": 0.89}}, "structure": {"cell": {"a": 5.349, "c": 18.005}, "sites": [["Rb", "3a", 0, 0, 0], ["U", "3b", 0, 0, 0.5], ["B", "6c", 0, 0, 0.235], ["O", "18f", 0.0416, 0.4752, 0.9024]], "relaxed_in": "r²SCAN+U (U = 1 eV on uranium)", "starting_structure": "a calculated one from the Alexandria database"}, "ground_state": {"method": "r²SCAN+U", "program": "dft", "energy_above_hull_meV_per_atom": 12, "band_gap_eV": 2.63, "band_gap_with_spin_orbit_eV": 2.41, "magnetic_order": "antiferromagnetic", "kind_of_order_is_decided_in_this_method": false}, "notes_on_the_results": {"notes": ["HSE06 with spin–orbit coupling isn't set up here for magnets. The change that the coupling makes in r²SCAN+U would leave a gap of 3.81 eV, but what it does to this partly filled shell there needn't hold in HSE06.", "The remaining notes are on the crystal's structure and ground state.", "The magnetic order is undecided, since the lowest states are too close to rank with confidence.", "The gap depends on the order: in r²SCAN+U and on the same k-points, another state, with a net moment of 1.0 μB per formula unit, has a gap that is 0.20 eV narrower."]}, "run_times": {"this_property": ["HSE06 single point with band energies, 2 runs (20 atoms, 24 k-points, bands at 4 k-points, spin-polarised): 4.8 to 5.0 min each on 16 vCPUs (Intel Xeon).", "PBEsol+U single point, 2 runs (20 atoms, 12 k-points, spin-polarised): 11 to 16 s each on 4 vCPUs (Intel Xeon).", "PBEsol+U search for the lowest filling of the orbitals (20 atoms, 12 k-points, spin-polarised, light settings): 60 s on 4 vCPUs (Intel Xeon).", "Together these used 2.7 vCPU-hours."]}}